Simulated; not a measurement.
{"formula": "C20H13IO2S", "space_group": "P-1", "property": "relaxed structure and formation energy", "method": {"name": "r²SCAN+rVV10", "program": "dft", "known_error": "On molecular and organic crystals with hydrogen in our tests, none with a Hubbard U, it put 14 formation energies 0.1 eV per atom below their measured enthalpies, and made volumes 5% too small, on average. Its competing phases and elements may have used any of our builds. Put on one zero, their energies agreed within 0.13 meV per atom in nine of ten, but about one magnetic run in fifty ended in another state."}, "notes": ["The values with spin–orbit coupling rest on a further run, with no atom moved. All the others leave it out.", "The hull is built from a list of measured and predicted phases of these elements, in the same method. Most of those were relaxed by a learned potential and then loosely by DFT, which in a few left the potential's cell as it was.", "The formation energy leaves out zero-point energy, which matters with so much hydrogen.", "The cohesive energy is relative to free atoms, and not to free molecules.", "An organic compound can lie far above the hull and still keep, since its bonds change only over high barriers.", "The groups are judged by their atoms' distances, and leave out bonds to metals.", "A label such as C1 counts that element's sites, in the structure's order.", "The formation energy is relative to graphite, H₂ molecules, O₂ molecules, orthorhombic S₈ and solid I₂.", "Our list of phases has no other structure of this formula, so none was compared.", "In a crystal of molecules, the gap in r²SCAN+rVV10 was typically 35 to 45% narrower than by G₀W₀ in our tests."], "structure": {"cell": {"a": 9.258, "b": 9.704, "c": 10.223, "alpha": 115.68, "beta": 93.61, "gamma": 99.32}, "sites": [["C", "2i", 0.0215, 0.2192, 0.142], ["C", "2i", 0.0428, 0.2322, 0.0141], ["C", "2i", 0.0726, 0.8263, 0.1019], ["C", "2i", 0.0883, 0.323, 0.5418], ["C", "2i", 0.117, 0.849, 0.8438], ["C", "2i", 0.1346, 0.1828, 0.4725], ["C", "2i", 0.1215, 0.4108, 0.6934], ["C", "2i", 0.21, 0.8962, 0.0873], ["C", "2i", 0.2141, 0.1291, 0.5553], ["C", "2i", 0.2009, 0.3575, 0.7758], ["C", "2i", 0.2339, 0.9066, 0.9583], ["C", "2i", 0.2459, 0.2166, 0.7084], ["C", "2i", 0.2628, 0.9831, 0.4836], ["C", "2i", 0.3047, 0.7613, 0.4704], ["C", "2i", 0.3116, 0.9101, 0.3512], ["C", "2i", 0.3139, 0.6388, 0.5031], ["C", "2i", 0.3391, 0.7638, 0.3397], ["C", "2i", 0.3602, 0.5122, 0.3977], ["C", "2i", 0.3875, 0.6374, 0.2354], ["C", "2i", 0.3969, 0.5137, 0.2673], ["H", "2i", 0.0247, 0.3629, 0.4774], ["H", "2i", 0.0549, 0.8173, 0.2019], ["H", "2i", 0.1139, 0.2635, 0.2302], ["H", "2i", 0.1047, 0.1117, 0.3549], ["H", "2i", 0.0857, 0.5204, 0.7479], ["H", "2i", 0.1506, 0.2858, 0.004], ["H", "2i", 0.1354, 0.8603, 0.7449], ["H", "2i", 0.2283, 0.4276, 0.8937], ["H", "2i", 0.2874, 0.6411, 0.6057], ["H", "2i", 0.3084, 0.1746, 0.7716], ["H", "2i", 0.3416, 0.9595, 0.9464], ["H", "2i", 0.3687, 0.4126, 0.4175], ["H", "2i", 0.4173, 0.6369, 0.1346], ["O", "2i", 0.2583, 0.8938, 0.5568], ["O", "2i", 0.4967, 0.9517, 0.1783], ["S", "2i", 0.3592, 0.9995, 0.2379], ["I", "2i", 0.468, 0.3203, 0.1117]], "relaxed_in": "r²SCAN+rVV10", "before_relaxation": {"source": "a measured one from the Crystallography Open Database", "space_group": "P-1", "cell": {"a": 9.354, "b": 9.756, "c": 10.281, "alpha": 113.38, "beta": 92.64, "gamma": 98.05}, "sites": [["C", "2i", 0.0124, 0.2288, 0.14], ["C", "2i", 0.0347, 0.2429, 0.0131], ["C", "2i", 0.0742, 0.8173, 0.1005], ["C", "2i", 0.0883, 0.3148, 0.5455], ["C", "2i", 0.1197, 0.844, 0.8454], ["C", "2i", 0.13, 0.1747, 0.4758], ["C", "2i", 0.1347, 0.4, 0.689], ["C", "2i", 0.2061, 0.8909, 0.085], ["C", "2i", 0.218, 0.1193, 0.5501], ["C", "2i", 0.2223, 0.3454, 0.7632], ["C", "2i", 0.2304, 0.9041, 0.9576], ["C", "2i", 0.2632, 0.2044, 0.6956], ["C", "2i", 0.263, 0.9724, 0.4769], ["C", "2i", 0.3041, 0.7504, 0.4636], ["C", "2i", 0.3051, 0.9008, 0.3445], ["C", "2i", 0.3159, 0.6281, 0.4977], ["C", "2i", 0.3319, 0.7541, 0.3328], ["C", "2i", 0.3584, 0.5038, 0.3927], ["C", "2i", 0.376, 0.6291, 0.2284], ["C", "2i", 0.3884, 0.5058, 0.2609], ["H", "2i", 0.0294, 0.3515, 0.4959], ["H", "2i", 0.0589, 0.8086, 0.1858], ["H", "2i", 0.0864, 0.2684, 0.2152], ["H", "2i", 0.0991, 0.1178, 0.3794], ["H", "2i", 0.1071, 0.4939, 0.7355], ["H", "2i", 0.1233, 0.2931, 0.0041], ["H", "2i", 0.1345, 0.8527, 0.76], ["H", "2i", 0.2539, 0.4036, 0.8592], ["H", "2i", 0.2963, 0.6293, 0.586], ["H", "2i", 0.32, 0.1671, 0.7463], ["H", "2i", 0.3195, 0.9526, 0.9477], ["H", "2i", 0.3671, 0.4185, 0.4099], ["H", "2i", 0.3962, 0.6286, 0.1405], ["O", "2i", 0.2614, 0.8827, 0.5519], ["O", "2i", 0.4866, 0.9468, 0.1708], ["S", "2i", 0.3485, 0.9915, 0.2294], ["I", "2i", 0.4587, 0.3172, 0.1081]]}}, "values": {"formation_energy_eV_per_atom": -0.012, "energy_above_hull_meV_per_atom": 244, "cohesive_energy_eV_per_atom": 5.28, "band_gap_eV": 2.99, "gap_is_direct": false, "least_direct_gap_eV": 3.01, "density_g_per_cm3": 1.83, "volume_Å3_per_atom": 10.91, "magnetic_order": "none", "formation_energy_with_spin_orbit_eV_per_atom": -0.011, "band_gap_with_spin_orbit_eV": 2.95, "least_direct_gap_with_spin_orbit_eV": 2.99, "covalent_groups_of_non_metals_per_formula_unit": {"C20H13IO2S": 1}, "dimensions_of_bonding": 0, "is_polar": false, "nearest_neighbours_Å": {"C–H": 1.08, "C–O": 1.36, "C–C": 1.37, "O–S": 1.5, "C–I": 2.1}, "neighbours": {"C1, C2, C3, C4, C5, C6, C7, C10, C11, C12, C16, C18 and C19": "1 H at 1.08 to 1.09 Å and 2 C at 1.38 to 1.40 Å (C–C–C 116 to 121°)", "C8 and C15": "2 C at 1.37 to 1.44 Å (107 to 121° apart) and 1 S at 1.76 to 1.80 Å", "C9 and C17": "3 C at 1.40 to 1.45 Å", "C13 and C14": "1 O at 1.36 to 1.37 Å and 2 C at 1.37 to 1.45 Å", "C20": "2 C at 1.39 and 1.40 Å (123° apart) and 1 I at 2.10 Å", "H1, H2, H3, H4, H5, H6, H7, H8, H9, H10, H11, H12 and H13": "1 C at 1.08 to 1.09 Å", "O1": "2 C at 1.36 and 1.37 Å (107° apart)", "O2": "1 S at 1.50 Å", "S": "1 O at 1.50 Å and 2 C at 1.76 and 1.80 Å", "I": "1 C at 2.10 Å"}, "lowest_mixture_of_other_formulas": [{"formula": "C", "share_of_atoms": 0.484}, {"formula": "CH4", "space_group": "I-43m", "share_of_atoms": 0.281, "formation_energy_eV_per_atom": -0.258, "structure_is_from": "the Materials Project"}, {"formula": "(H3O)I·2H2O", "space_group": "Cc", "share_of_atoms": 0.198, "formation_energy_eV_per_atom": -0.923, "structure_is_by_analogy": true}, {"formula": "S", "share_of_atoms": 0.027}, {"formula": "I2", "share_of_atoms": 0.009}], "energy_above_that_mixture_meV_per_atom": 244}, "measured": ["Measured at an unlisted temperature: a = 9.354 Å, b = 9.756 Å, c = 10.281 Å, α = 113.38°, β = 92.64° and γ = 98.05° (Choi et al., Acta Crystallographica E, 2009; COD 2222816). The relaxed volume is 4.7% smaller. In the measured cell, the relaxed fractional coordinates put every atom but H within 0.26 Å of its measured place, and every H within 0.45 Å. A measured place of H is often rough, above all where it was found with X-rays, which hardly see H and put it too near the atom that it is bonded to."], "notes_on_the_results": {"notes": ["DFT reaches this structure both by itself and after a learned potential has taken the relaxation's first steps. No distortion of lower symmetry was looked for, except any that an order of spins or orbitals brings, so the crystal may be unstable against one.", "The strongest bonds, judged by their lengths, form separate C₂₀H₁₃O₂SI groups, and the shortest contact between those is H–H at 2.19 Å. Between atoms other than H it is O–O at 3.05 Å.", "No moments survive from a start with parallel spins.", "The band gap is indirect, from the zone-boundary point k = (0, 0.5, 0) to the zone-boundary point k = (0, 0.5, −0.5). The least direct gap lies at the zone-boundary point k = (0, 0.5, −0.5). Here k is in the reciprocal axes of the conventional cell."]}, "run_times": {"relaxation_and_ground_state": ["The learned potential PET-MAD, first guess at the structure, which DFT may not use (74 atoms): 70 s on 4 vCPUs (AMD EPYC).", "r²SCAN+rVV10 single point, 3 runs (74 atoms): from 9 s (8 k-points) to 28 s (18 k-points, spin-polarised) on 16 vCPUs (Intel Xeon), summing to 53 s.", "r²SCAN+rVV10 relaxation, 4 runs (74 atoms): from 31 s (18 k-points, 2 steps) to 62 s (18 k-points, 15 steps) on 16 vCPUs (Intel Xeon), summing to 3.4 min.", "r²SCAN+rVV10 single point with band energies, 3 runs (74 atoms, 18 k-points): from 21 s (bands at 15 k-points) to 35 s (bands at 59 k-points) on 16 vCPUs, summing to 78 s.", "r²SCAN+rVV10+SOC single point with band energies (74 atoms, 8 k-points, bands at 13 k-points): 20 s on 16 vCPUs (AMD EPYC).", "Together these used 99 vCPU-minutes."]}}